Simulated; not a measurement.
{"formula": "KLiSO4", "space_group": "P31c", "property": "large polarons", "method": {"name": "r²SCAN, by Fröhlich's model and Feynman's solution of it, from the band masses, the Born charges and the vibrations at Γ", "program": "dft", "known_error": "In our tests on six simple semiconductors and halides, the electrons' coupling lay within 20% of the value that follows from measurements in five (listed by Devreese, arXiv:cond-mat/0004497) and was half of it in CuCl (whose measured phonon we took from memory), and holes, edges of d or f bands and compounds of Pb, Bi or Po weren't tested."}, "notes": ["Masses are in electron masses, at the polar phonons' energy from each band edge, and α is the Fröhlich coupling. The model leaves out short-range forces, which can trap a carrier whatever its α.", "The remaining notes are on the crystal's structure and ground state.", "The gap in r²SCAN is typically 20 to 30% too narrow, by our tests."], "caution": "Some of these results are doubtful; see the notes after them.", "structure": {"cell": {"a": 5.11, "c": 8.706}, "sites": [["K", "2a", 0, 0, 0], ["Li", "2b", "1/3", "2/3", 0.1872], ["S", "2b", "1/3", "2/3", 0.7983], ["O", "2b", "1/3", "2/3", 0.9684], ["O", "6c", 0.0574, 0.3946, 0.7432]], "relaxed_in": "r²SCAN", "starting_structure": "a calculated one from the Materials Project"}, "values": {"electron_frohlich_coupling": 3.7, "electron_polaron_binding_meV": 192, "electron_polaron_mass_m_e": 1.4, "hole_frohlich_coupling": 9.57, "hole_polaron_binding_meV": null, "hole_polaron_mass_m_e": null, "mean_longitudinal_polar_phonon_meV": 49}, "ground_state": {"method": "r²SCAN", "program": "dft", "energy_above_hull_meV_per_atom": 0, "magnetic_order": "none"}, "notes_on_the_results": {"notes": ["ε∞ is 2.19 and ε₀ is 5.16, and 1/ε∞ − 1/ε₀, as a mean over directions, is 0.263. The longitudinal polar modes that screen most lie between 20 and 149 meV. One mean stands for them only roughly.", "Electrons, at Γ: the conductivity mass is 0.61, and α uses ⟨√m⟩² = 0.61. Summed over the polar modes, α is 3.70, and with a mean phonon of 49 meV the length √(ħ/2mω) is 11.3 Å. The polaron is bound by 192 meV, and its mass is 1.4.", "Holes, at Γ: the conductivity mass is 3.8, and α uses ⟨√m⟩² = 4.1, over 2 bands. Summed over the polar modes, α is 9.57, and with a mean phonon of 49 meV the length √(ħ/2mω) is 4.4 Å. The polaron is bound by 619 meV, and its mass is 790. With the band's anisotropy, the coupling is taken to add to the polaron's mass as α = 11.25 would in a round band. The bands' mixing, which is left out, would make the polaron heavier. By direction and band, the masses run from about 2.0 to 12 or more, so one mass stands for them only roughly. The polaron's binding and mass count as no value, since so strongly coupled a carrier may well trap itself and hop, which a large polaron's model doesn't describe.", "The remaining notes are on the crystal's structure and ground state.", "The crystal's relaxation began in space group Cc with 14 atoms in the primitive cell, and ended within 0.03 Å of the higher symmetry of space group P31c."]}, "run_times": {"this_property": ["r²SCAN DFPT Γ-point phonons, permittivity and Born charges with their ground state (14 atoms, 48 k-points, further k-points of its own for the field's response): 21 s on 16 vCPUs (AMD EPYC).", "r²SCAN single point with band energies (14 atoms, 48 k-points, bands at 105 k-points): 17 s on 16 vCPUs (Intel Xeon).", "r²SCAN single point with band energies, 3 runs (14 atoms, 48 k-points): from 14 s (bands at 17 k-points) to 17 s (bands at 9 k-points) on 4 vCPUs (Intel Xeon), summing to 45 s.", "Together these used 13 vCPU-minutes."]}}